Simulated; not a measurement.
{"formula": "C26H26O8", "space_group": "P-1", "property": "refractive index and optical absorption", "method": {"name": "r²SCAN+rVV10 by independent particles, moved to HSE06's gap, without excitons, local fields, phonons or spin–orbit coupling", "program": "dft", "known_error": "In our tests on three crystals of molecules or rare-gas atoms the refractive index was 6 to 9% too high, partly because their relaxed cells are denser than the measured ones."}, "notes": ["Local fields, which are strong in a molecule or a molecular ion, would lower the index most along its bonds, and can halve the birefringence, though they hardly changed a carbonate's.", "The onsets rest on HSE06's gap, which is too narrow in such crystals, and leave out excitons, which lower a real edge and so take back much of that error, or reverse it. In our two tests, that gap lay 0.3 and 0.4 eV above the measured edge of absorption.", "Coordinates of k are in the reciprocal axes of the conventional cell.", "The remaining notes are on the crystal's structure and ground state.", "In a crystal of molecules, the gap in r²SCAN+rVV10 was typically 35 to 45% narrower than by G₀W₀ in our tests."], "structure": {"cell": {"a": 5.835, "b": 8.534, "c": 10.96, "alpha": 94.16, "beta": 97.11, "gamma": 94.29}, "sites": [["C", "2i", 0.0199, 0.0421, 0.1267], ["C", "2i", 0.0254, 0.0758, 0.2627], ["C", "2i", 0.1485, 0.8981, 0.9542], ["C", "2i", 0.1714, 0.9402, 0.0804], ["C", "2i", 0.2398, 0.6076, 0.1228], ["C", "2i", 0.2767, 0.4506, 0.1353], ["C", "2i", 0.2782, 0.6541, 0.4702], ["C", "2i", 0.3276, 0.4736, 0.7759], ["C", "2i", 0.379, 0.8937, 0.1603], ["C", "2i", 0.3642, 0.3164, 0.7868], ["C", "2i", 0.4186, 0.7253, 0.1629], ["C", "2i", 0.492, 0.4097, 0.1866], ["C", "2i", 0.4878, 0.7711, 0.5043], ["H", "2i", 0.0412, 0.7701, 0.6112], ["H", "2i", 0.0666, 0.8202, 0.4317], ["H", "2i", 0.07, 0.6393, 0.0861], ["H", "2i", 0.136, 0.3601, 0.1083], ["H", "2i", 0.1597, 0.5059, 0.7366], ["H", "2i", 0.2732, 0.598, 0.3768], ["H", "2i", 0.2681, 0.8221, 0.9173], ["H", "2i", 0.2763, 0.5608, 0.5333], ["H", "2i", 0.2279, 0.2241, 0.7547], ["H", "2i", 0.3537, 0.2886, 0.4982], ["H", "2i", 0.4899, 0.8624, 0.4395], ["H", "2i", 0.5175, 0.287, 0.1997], ["H", "2i", 0.489, 0.8283, 0.5968], ["O", "2i", 0.035, 0.7841, 0.7053], ["O", "2i", 0.0644, 0.727, 0.4783], ["O", "2i", 0.0794, 0.9777, 0.3346], ["O", "2i", 0.4847, 0.0021, 0.7836]], "relaxed_in": "r²SCAN+rVV10", "starting_structure": "a measured one from the Crystallography Open Database"}, "values": {"refractive_index_at_long_wavelengths": 1.75, "electronic_permittivity": 3.06, "refractive_index_at_589_nm": 1.8, "refractive_index_at_589_nm_by_polarisation": {"at 39° from c": 1.64, "at 54° from c": 1.82, "at 28° from b": 1.92}, "birefringence_at_long_wavelengths": 0.248, "birefringence_at_589_nm": 0.282, "abbe_number": 21, "onset_of_direct_absorption_at_1_per_μm_eV": 3.92, "onset_above_band_gap_eV": 0.02, "onset_of_direct_absorption_at_10_per_μm_eV": 4.43, "direct_absorption_at_589_nm_per_μm": 0, "efficiency_of_an_ideal_solar_cell_0.5_μm_thick_by_direct_absorption_percent": 0.1}, "ground_state": {"method": "r²SCAN+rVV10", "program": "dft", "energy_above_hull_meV_per_atom": 181, "magnetic_order": "none"}, "notes_on_the_results": {"notes": ["Every transition is moved up by 0.92 eV, which makes the least direct gap 3.90 eV, as in HSE06. That is also its band gap.", "The transition across r²SCAN+rVV10's least direct gap, at the zone-boundary point k = (0.5, −0.5, 0), is weak: its Kane energy 2|p|²/m is 0.03 eV, as a mean over polarisations. The first transition at that point whose mean Kane energy is 1 eV or more lies 0.91 eV higher.", "Some polarisation reaches 1 per μm at 3.90 eV, and at 4.37 eV all of them do, a spread of 0.47 eV. The first polarisation lies nearly perpendicular to the bc plane and the last at 40° from a, 43° apart. In between, the strongest absorption falls back to 2.0 per μm, at 4.27 eV.", "Up to 11 eV, the mean ε₂, smoothed by 0.1 eV, has 5 peaks, of which the lowest in energy and the most prominent are 4.6 at 5.0 eV, 4.1 at 6.4 eV, 1.2 at 7.6 eV and 1.3 at 8.0 eV.", "The remaining notes are on the crystal's structure and ground state.", "Its volume ends 9% smaller than in the measured structure from which it began. The calculation leaves out thermal and zero-point expansion."]}, "run_times": {"this_property": ["HSE06 single point with band energies (60 atoms, 24 k-points, bands at 4 k-points): 31 s on 32 vCPUs (Intel Xeon).", "r²SCAN+rVV10 single point with independent-particle optics (60 atoms, 40 k-points, 20-point k-mesh for the optics, 226 bands, k·p interpolation between the k-points): 45 s on 16 vCPUs (Intel Xeon).", "r²SCAN+rVV10 single point with independent-particle optics (60 atoms, 40 k-points, 1 k-point for the optics, 82 empty bands): 33 s on 16 vCPUs (AMD EPYC).", "Together these used 37 vCPU-minutes."]}}